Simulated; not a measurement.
{"formula": "La2YRu", "space_group": "Pnma", "property": "optical response and colour of a metal", "method": {"name": "r²SCAN", "program": "dft", "known_error": "In our tests on 21 metals, its reflectance near 633 nm missed the measured one by 4 percentage points in the median, but by 19 to 28 in copper, TiN and AuAl₂, and in an earlier test by 38 in VN."}, "notes": ["The spectrum is that of independent particles, without local fields or spin–orbit coupling. The free electrons' damping isn't calculated, but taken as 0.1 eV. The transitions between bands are smeared by 0.1 eV, and their lifetimes, which would smooth peaks and dips, are left out.", "A reflectance is a flat surface's at normal incidence, and the colour is that of its mirror reflection in daylight. They and ε are means over polarisations. The film is free-standing and has that mean ε, and the sunlight is AM1.5G. The sphere is far smaller than the wavelength, and a value for a range is a mean over photon energy.", "r²SCAN misplaces the f levels of La, so the transitions from or to them are unreliable.", "The lowest plasmon is taken as the first energy at which ε₁ rises through zero with an ε₂ under 2, or under 5 if that zero is sharp. The strongest peak of energy loss can lie far higher. Over 8 eV ε₁ often grazes zero, so the plasmon can be many eV wide, and another zero could have counted. Its energy hasn't been tested against measurement."], "values": {"unscreened_plasma_energy_of_free_electrons_eV": 1.91, "least_unscreened_plasma_energy_over_polarisations_eV": 1.75, "polarisation_of_plasmon_and_onset": "along a", "lowest_plasmon_eV": 11.2, "interband_onset_eV": null, "reflectance_percent": {"450 nm": 59, "550 nm": 57, "633 nm": 56, "650 nm": 57}, "permittivity_at_633_nm": {"ε1": -1.2, "ε2": 23}, "interband_ε2": {"0.5 eV": 103, "0.75 eV": 70, "1 eV": 40, "1.25 eV": 34, "1.5 eV": 25, "2 eV": 22, "3 eV": 15, "5 eV": 5.4}, "plasmonic_quality_−ε1/ε2_at_633_nm": 0.05, "colour_CIELAB": {"L*": 80, "a*": 0, "b*": -2, "C*": 2}, "sunlight_absorbed_by_an_opaque_piece_percent": 38, "daylight_through_a_10_nm_film_percent": 20, "width_of_hyperbolic_range_eV": 0.0, "absorption_of_a_small_sphere_in_water_um2_per_um3": {"400 to 700 nm": 14, "700 to 1350 nm": 5.0}, "mean_interband_ε2_from_800_to_2500_nm": 50}, "structure": {"cell": {"a": 7.331, "b": 10.037, "c": 6.415}, "sites": [["La", "8d", 0.172, 0.0705, 0.1715], ["Y", "4c", 0.0515, 0.25, 0.6522], ["Ru", "4c", 0.396, 0.25, 0.441]], "relaxed_in": "r²SCAN", "starting_structure": "a calculated one from the Alexandria database"}, "ground_state": {"method": "r²SCAN", "program": "dft", "energy_above_hull_meV_per_atom": 50, "magnetic_order": "none"}, "notes_on_the_results": {"notes": ["The free electrons' plasma energy is 1.91 eV (2.0 along a, 2.0 along b and 1.8 along c). The plasmon is given for light polarised along a, where the crystal conducts best. With the transitions between bands, the lowest plasmon lies at 11.20 eV, where that polarisation's ε₁ rises through zero and ε₂, with the free electrons' part, is 0.74.", "For light polarised along a, the ε₂ of the transitions between bands is already over 1 at 0.3 eV, the lowest energy that is looked at, so no onset is given. A clear window, in which it stays under 1 just above the plasmon, is looked for only where the plasmon lies under 5 eV.", "At 633 nm, by axis, ε is −2.2 + 23i along a, −3.5 + 25i along b and 2.0 + 20i along c. Depending on the polarisation, it reflects 58% along a, 60% along b and 52% along c, a contrast of 8 points.", "The absorption of a small sphere of it in water has no strong, clear peak between 0.5 and 5 eV, but rises to 97 μm² per μm³ by 5 eV. The sphere's plasmon needs ε₁ near −3.5 and a small ε₂.", "From 1.85 eV to 2.16 eV, ε₁ is negative for one polarisation and positive for another, and that is the widest of several such stretches. But to count as hyperbolic it has to be larger in size than ε₂ in both, and no such range is 0.05 eV wide. Within that stretch it comes nearest at 2.00 eV, where ε is −2.1 + 23i along a, −3.7 + 24i along b and 2.1 + 21i along c."]}, "run_times": {"this_property": ["r²SCAN single point with independent-particle optics (16 atoms, 120 k-points, 60-point k-mesh for the optics, 364 bands, k·p interpolation between the k-points): 4.8 min on 4 vCPUs (Intel Xeon)."]}}